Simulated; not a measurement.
{"formula": "C19H15NO5", "space_group": "P-1", "property": "Bader charges", "method": {"name": "r²SCAN+rVV10, with Bader's analysis of the density", "program": "our DFT code", "known_error": "In our tests on over 100 crystals, our DFT code's and VASP's mean charges of an element differed by 0.01 e in the median, and by about 0.3 e at most, in perchlorates, where our DFT code's match a calculation with all the electrons."}, "notes": ["Sites are numbered by element in the order of the structure's list, and are given only where an element's atoms differ by 0.05 e or more.", "A Bader charge is not an oxidation state: in a salt it's usually smaller, and in an alloy it also counts how the atoms share the space.", "Our own script averages the atoms' charges, and gives any maximum of the density on a bond between two like atoms of a non-metal or metalloid to those atoms.", "The remaining notes are on the crystal's structure and ground state.", "In a crystal of molecules, the gap in r²SCAN+rVV10 was typically 35 to 45% narrower than by G₀W₀ in our tests."], "values": {"mean_charges_e": {"C": 0.32, "H": 0.08, "O": -1.19, "N": -1.34}, "charges_of_unlike_sites_e": {"C1": 0.4, "C2": -0.03, "C3": -0.02, "C4": -0.04, "C5": -0.02, "C6": -0.01, "C7": -0.02, "C8": 1.75, "C9": 0.26, "C10": -0.02, "C11": -0.02, "C12": 0.4, "C13": 1.0, "C14": -0.03, "C15": 0.49, "C16": -0.01, "C17": 0.36, "C18": 0.01, "C19": 1.65, "H1": 0.06, "H2": 0.09, "H3": 0.07, "H4": 0.07, "H5": 0.08, "H6": 0.08, "H7": 0.09, "H8": 0.13, "H9": 0.06, "H10": 0.05, "H11": 0.07, "H12": 0.09, "H13": 0.1, "H14": 0.07, "H15": 0.08, "O1": -1.14, "O2": -1.21, "O3": -1.21, "O4": -1.15, "O5": -1.22}, "mean_basin_volumes_Å3": {"C": 9.7, "H": 6.3, "O": 15.9, "N": 11.1}}, "structure": {"cell": {"a": 8.243, "b": 8.977, "c": 10.557, "alpha": 99.52, "beta": 92.35, "gamma": 102.02}, "sites": [["C", "2i", -0.0038, 0.391, 0.1449], ["C", "2i", 0.0544, 0.0785, 0.7069], ["C", "2i", 0.0686, 0.0532, 0.833], ["C", "2i", 0.1672, 0.1968, 0.6674], ["C", "2i", 0.1939, 0.1466, 0.9206], ["C", "2i", 0.2044, 0.7141, 0.5062], ["C", "2i", 0.2132, 0.5611, 0.4718], ["C", "2i", 0.2816, 0.5867, 0.8445], ["C", "2i", 0.2935, 0.2873, 0.7558], ["C", "2i", 0.3086, 0.2643, 0.8822], ["C", "2i", 0.3213, 0.8283, 0.4638], ["C", "2i", 0.3364, 0.909, 0.1305], ["C", "2i", 0.3334, 0.3537, 0.3526], ["C", "2i", 0.3372, 0.5186, 0.3959], ["C", "2i", 0.4158, 0.5574, 0.7558], ["C", "2i", 0.4484, 0.7904, 0.3924], ["C", "2i", 0.458, 0.635, 0.3587], ["C", "2i", 0.4646, 0.322, 0.2717], ["C", "2i", 0.48, 0.164, 0.2159], ["H", "2i", 0.0192, 0.0407, 0.1385], ["H", "2i", 0.0453, 0.9951, 0.3594], ["H", "2i", 0.0529, 0.6958, 0.9401], ["H", "2i", 0.0632, 0.4971, 0.1166], ["H", "2i", 0.0757, 0.3476, 0.2078], ["H", "2i", 0.1082, 0.7458, 0.5654], ["H", "2i", 0.1246, 0.4691, 0.502], ["H", "2i", 0.1607, 0.2185, 0.5694], ["H", "2i", 0.2058, 0.1271, 1.0187], ["H", "2i", 0.2309, 0.8306, 0.159], ["H", "2i", 0.312, 0.9484, 0.4855], ["H", "2i", 0.3229, 0.9126, 0.028], ["H", "2i", 0.4099, 0.3355, 0.9482], ["H", "2i", 0.4518, 0.8747, 0.1516], ["H", "2i", 0.4619, 0.1204, 0.6398], ["O", "2i", 0.1383, 0.5761, 0.7791], ["O", "2i", 0.2232, 0.2527, 0.3835], ["O", "2i", 0.3068, 0.6091, 0.9605], ["O", "2i", 0.336, 0.0599, 0.2035], ["O", "2i", 0.3901, 0.8669, 0.8193], ["N", "2i", 0.416, 0.4068, 0.7148]], "relaxed_in": "r²SCAN+rVV10", "starting_structure": "a measured one from the Crystallography Open Database"}, "ground_state": {"method": "r²SCAN+rVV10", "program": "our DFT code", "energy_above_hull_meV_per_atom": 233, "magnetic_order": "none"}, "notes_on_the_results": {"notes": ["The remaining notes are on the crystal's structure and ground state.", "Its volume ends 6% smaller than in the measured structure from which it began. The calculation leaves out thermal and zero-point expansion."]}, "run_times": {"this_property": ["Our DFT code, r²SCAN+rVV10 single point with Bader charges (80 atoms, 64 k-points): 87 s on 16 vCPUs (Intel Xeon)."]}}